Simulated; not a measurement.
{"material": "amorphous SiO₂/largely crystalline HfO₂ with an oxide layer of 75% Nb and 25% Te", "family": "dipole layers between amorphous silica and largely crystalline hafnia", "design": {"dopant": "Te", "codopant": "Nb", "share": 75}, "added_cations_1e14_per_cm2": {"Nb": 5.44, "Te": 1.81}, "method": "Learned potentials made this structure. NEP89 quenched the two films, and PET-MAD relaxed them, and then, with every mass set to 25 u, melted the middle of the stack at 5000 K, held it at 3200 K for 4.5 ps, cooled it to 1400 K in 9 ps and then to 100 K, and relaxed it. r²SCAN in our DFT code at 500 eV (PAW, Γ point, dipole correction) then relaxed it for up to 12 steps, towards 0.12 eV/Å. Atoms tagged 0 stayed where the potentials put them, and those tagged 2 moved as one body. The undoped stacks' and crystalline oxides' values were calculated beforehand in our DFT code, with the same PAW files. A threshold shift is the vacuum step of a blank, which is the same stack with a layer of HfO₂, less this stack's.", "check_against_measurements": {"summary": "This method missed its check against measured shifts twice. At first, against the stack with no layer, only three of La, Al, Y, Mg and Sc had the right sign, where four were asked. The blank was brought in after that, and Ti, Ta, Sr and three lanthanides were tried, the last with Y standing in for them in the melt. Differences between layers were then 0.32 V off (root mean square), where 0.25 was allowed and predicting no change gives 0.44. Against the blank, ten of the 11 shifts were too negative, and two of the three measured as positive weren't reproduced. The most negative shift was about twice the largest reported for it, and for the four new elements with negative measured shifts, differences were no better than predicting none. So the check supports a large change's direction, and not its size. Most measured doses are unknown, and two values are inferred from abstracts. The other elements, and the gap, thickness and energy, are unchecked.", "properties": {"threshold shift": {"bar": "missed, with differences between layers 0.32 V off, where 0.25 was allowed and predicting no change gives 0.44, and two of three measured positive shifts not reproduced", "least_change_taken_as_resolved": "0.75 V"}}}, "limits": "There is no silicon channel, gate metal or fixed charge, and the layer was put at the interface by hand. The potentials have no explicit long-range electrostatics. PET-MAD's energies favour large dipoles more than r²SCAN's do, so it probably exaggerates differences between layers. The slab's free faces can set its gap. The melt's height is fixed by an assumed volume for each oxide, which the added thickness mostly repeats.", "zero_of_the_shifts": "The blank only adds HfO₂ to HfO₂, which should shift nothing, yet its vacuum step lies 0.26 ± 0.05 V from that of the stack with no layer, for an unknown cause. So the zero of these shifts is unsure by about that much, and those from the blank were mostly more negative than the measured ones.", "cells": 126, "threshold_shift_V": {"mean": -0.487, "standard_error": 0.064}, "added_thickness_angstrom": {"mean": 3.437, "standard_error": 0.024}, "slab_gap_r2SCAN_plus_HSE06_opening_eV": {"mean": 4.095, "standard_error": 0.05}, "energy_per_cation_from_crystalline_oxide_eV": {"mean": -0.088, "standard_error": 0.033}, "single_cells_shifts_V": [0.56, -0.49, 0.13, -0.44, -1.27, 0.12, -0.1, -1.98, -0.32, -1.65, -0.46, -0.08, -0.46, 0.21, -1.72, -1.49, -0.3, 0.07, 0.03, -0.39, -1.77, -0.88, -0.56, -1.63, -0.57, -0.49, -0.4, -1.37, -0.7, -0.29, -0.59, -1.43, 0.17, 0.34, -1.35, -0.12, -0.02, -0.51, -0.7, -0.9, -0.47, -0.81, -0.07, -0.61, -0.32, 0.29, 0.6, -0.08, -0.67, -0.32, -0.17, 0.02, 0.35, 0.13, -0.8, -1.09, -0.02, -2.0, -0.64, 1.12, -0.26, -0.21, -0.89, -0.51, -1.1, 0.84, -0.98, -0.57, -0.34, 0.56, 0.06, -1.69, -0.67, -1.09, -1.23, -0.54, -0.79, -1.21, -0.09, 0.37, -0.29, -1.16, -0.19, -0.91, 0.49, 0.68, -0.67, -0.74, -0.75, -1.31, -0.39, 0.21, -0.01, 0.88, -2.55, -0.38, -1.15, -2.45, -0.69, -1.86, -1.17, -0.84, 0.92, -0.37, -0.6, 0.55, 0.09, -0.63, -0.13, -2.42, -0.55, -1.18, 1.33, -0.14, -0.46, -0.43, -0.13, -0.4, -0.27, 0.02, -0.19, 0.04, -0.53, -0.52, -0.65, 0.2], "report": "Means over 126 cells, each ± its standard error. Learned potentials melted, quenched and relaxed them, and r²SCAN relaxed their middles further.\nLeft out: 2 because the gap was under 0.2 eV.\nThreshold shift from the blank: −0.49 ± 0.06 V. Single cells scatter by 0.72 V, with quartiles of −0.83, −0.46 and −0.03 V.\nThat is a dipole of −0.18 ± 0.02 D for each added cation, counted positive where the hafnia's side is positive.\nFrom the stack with no layer, the shift would be −0.21 ± 0.07 V. The check against measurements didn't settle which zero is better.\nFormal ionic charges on the same atoms, with no electronic screening, would give −2.70 ± 0.44 V from the blank.\nIn 4 of the cells, HSE06 at fixed atoms moves the shift by −0.00 ± 0.01 V. That isn't included.\nNo measured shift was compared for Nb.\nNo measured shift was compared for Te.\nNb: effective coordination number 4.7, with Nb–O bonds of 1.92 Å. Of its oxygens, 19% also bind Si and 57% Hf. Its depths have a standard deviation of 1.8 Å.\nTe: effective coordination number 3.3, with Te–O bonds of 1.92 Å. Of its oxygens, 26% also bind Si and 37% Hf. Its depths have a standard deviation of 2.0 Å.\nAgainst the stack with no layer, Si–O–Si bridges change by −0.1 ± 0.2 a cell, and oxygens on just one Si by +0.2 ± 0.4. Against the blank, whose HfO₂ itself opens about two bridges, they change by +2.0 ± 0.2 and −3.9 ± 0.4.\nThickness added to the stack with no layer: +3.44 ± 0.02 Å. The melt was held 3.27 Å taller, by an assumed 45.0 Å³ for each added cation with its oxygen, so this thickness mostly repeats an input.\nGap of the whole slab: 4.10 ± 0.05 eV, against 5.09 in the blank. It is r²SCAN's mean of 3.05 eV, plus the 1.04 eV that HSE06 adds in 4 of the cells.\nIn r²SCAN the highest filled state lies 91% on O, with 39% in the two unmelted outer layers. In r²SCAN the lowest empty state lies 55% on Nb, 33% on O, 8% on Te, with 1% in the two unmelted outer layers. A state's shares are as our DFT code divides it among the atoms, and another division would give other shares.\nEnergy to take in a cation from Nb₂O₅ (space group 15, relaxed in r²SCAN in VASP) and TeO₂ (space group 61, relaxed in r²SCAN in VASP): −0.09 ± 0.03 eV. It includes what the fast quench leaves in the glass.\nr²SCAN's root mean square force on the melted atoms was 0.20 eV/Å before it relaxed them. The largest force left in a cell has a median of 0.10 eV/Å, and is at most 1.21.", "run_times": ["melt and quench of 2 cells with the learned potential PET-MAD, 64 runs (171 atoms): 3,088 to 7,959 s each on 4 vCPUs (AMD EPYC, Intel Xeon).", "r²SCAN relaxation in our DFT code, 128 runs (171 atoms): 127 to 1,144 s each on 16 vCPUs (AMD EPYC, Intel Xeon).", "HSE06 single point in our DFT code, 4 runs (171 atoms): 452 to 833 s each on 16 vCPUs (AMD EPYC, Intel Xeon)."]}